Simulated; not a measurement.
{"formula": "IrTlPbH6", "space_group": "P3m1", "property": "spin–orbit splittings at the band edges", "method": {"name": "r²SCAN with spin–orbit coupling", "program": "dft", "known_error": "In our tests on 11 semiconductors with no atom heavier than tellurium, r²SCAN's split-off energies were typically 5% under the measured ones (in Carrier and Wei, arXiv:cond-mat/0403409), while its gaps are usually too narrow, and its spin splittings have had only one test against measurement (Sakano et al., arXiv:1205.3005)."}, "notes": ["The bands, and so the gap, were made self-consistent with spin–orbit coupling, with no atom moved.", "Coordinates of k are in the reciprocal axes of the conventional cell.", "The remaining notes are on the crystal's structure and ground state.", "The gap in r²SCAN is typically 20 to 30% too narrow, by our tests.", "With spin–orbit coupling a gap in r²SCAN is usually too narrow, so it needn't be nearer the real one than the gap without."], "values": {"r²SCAN_gap_without_the_coupling_eV": 2.41, "r²SCAN_gap_with_the_coupling_eV": 2.14, "valence_top_at": "near k = (0.38, 0, 0.08)", "conduction_bottom_at": "near k = (0.33, 0.29, 0)", "valence_spin_splitting_meV": 140, "conduction_spin_splitting_meV": 210}, "structure": {"cell": {"a": 5.007, "c": 5.516}, "sites": [["Ir", "1a", 0, 0, 0], ["Tl", "1b", "1/3", "2/3", 0.3449], ["Pb", "1c", "2/3", "1/3", 0.8129], ["H", "3d", 0.158, 0.842, 0.8305], ["H", "3d", 0.8466, 0.1534, 0.1848]], "relaxed_in": "r²SCAN", "starting_structure": "a calculated one from the Alexandria database"}, "ground_state": {"method": "r²SCAN", "program": "dft", "energy_above_hull_meV_per_atom": 0, "magnetic_order": "none"}, "notes_on_the_results": {"notes": ["Without the coupling, neither edge is a threefold level that lies clear of the other bands, so no split-off energy is given.", "Spins at the valence edge: the band's two branches lie 143 meV apart. The edge is a valley away from the k-points at which time reversal makes them meet, so it has no linear coefficient. Of such points the band comes nearest to the edge at M, 78 meV lower, near which its branches part by 2αk, with α of 0.60 eV Å roughly along [2 1 0], 0.23 along [0 1 0], and next to nothing at right angles to both.", "Spins at the conduction edge: the band's two branches lie 207 meV apart. The edge is a valley away from the k-points at which time reversal makes them meet, so it has no linear coefficient. Of such points the band comes nearest to the edge at M, 175 meV higher, near which its branches part by 2αk, with α of 0.58 eV Å roughly along [2 1 3], 0.48 along [0 1 0], and next to nothing at right angles to both."]}, "run_times": {"this_property": ["r²SCAN+SOC single point with band energies (9 atoms, 100 k-points, with a search for the band edges over many further k-points): 17 s on 16 vCPUs (Intel Xeon)."]}}